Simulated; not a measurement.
{"formula": "Rb2NaRhH6", "space_group": "P-3m1", "property": "phonon spectrum", "method": {"name": "harmonic phonons by finite displacements in r²SCAN", "program": "The DFT code for the forces and phonopy 4.13 for the interpolation, with our own scripts for the force constants and sums", "known_error": "In our tests of r²SCAN on insulators without moments, the highest optical frequency at Γ, without any longitudinal shift, was typically 1.3% from the measured one (91 crystals) and the entropy at 298 K 1.2% (62), with nine in ten within about 6 and 4%, but one soft polar mode was 30% too low."}, "notes": ["The force constants are from frozen waves at 4 distinct wavevectors, on a superlattice that is at least 11 Å across.", "The LO–TO splitting is from Born charges and ε∞ found by perturbation theory with r²SCAN.", "The sums over the modes are given whether or not the crystal survives to each temperature, and leave out anharmonicity and thermal expansion.", "An instability between the calculated wavevectors could be missed, as could a weak one to a uniform strain.", "The Debye temperature is that of a Debye spectrum with the same mean frequency, and can lie far from the usual one, which rests on the sound waves.", "The dispersion's lines are in the reciprocal axes of the conventional cell, and run from Γ up to the wave that doubles the primitive cell. A point with * is interpolated, which is least sure for the lowest branches, and can make a real mode imaginary. At ζ = 0 the longitudinal modes have their shift for that direction.", "The remaining notes are on the crystal's structure and ground state.", "The gap in r²SCAN is typically 20 to 30% too narrow, by our tests."], "structure": {"cell": {"a": 6.067, "c": 5.594}, "sites": [["Rb", "2d", "1/3", "2/3", 0.3229], ["Na", "1a", 0, 0, 0], ["Rh", "1b", 0, 0, 0.5], ["H", "6i", 0.1309, 0.8691, 0.6708]], "relaxed_in": "r²SCAN", "starting_structure": "a calculated one from the Alexandria database"}, "values": {"has_imaginary_modes": false, "highest_frequency_cm-1": 1826, "optical_frequencies_at_gamma_cm-1": [62, 80, 84, 84, 104, 104, 134, 134, 288, 345, 522, 522, 740, 755, 755, 811, 811, 872, 872, 890, 914, 1424, 1424, 1433, 1796, 1796, 1826], "frequencies_at_zone_boundary_cm-1": {"A": [32, 32, 52, 66, 80, 80, 106, 106, 119, 119, 166, 275, 348, 524, 524, 740, 756, 756, 813, 813, 867, 867, 894, 910, 1410, 1410, 1515, 1798, 1798, 1826], "M": [33, 48, 52, 59, 66, 77, 98, 98, 105, 137, 153, 287, 352, 522, 525, 741, 753, 756, 810, 814, 872, 875, 890, 913, 1387, 1426, 1515, 1796, 1803, 1825], "L": [40, 52, 58, 65, 79, 84, 105, 113, 121, 134, 153, 268, 356, 525, 528, 740, 753, 756, 812, 817, 866, 868, 890, 908, 1406, 1432, 1468, 1798, 1807, 1824]}, "dispersion_cm-1": {"(ζ, 0, 0)": {"ζ = 0": [0, 0, 0, 62, 80, 84, 84, 104, 122, 134, 160, 288, 345, 522, 522, 740, 755, 756, 811, 811, 872, 875, 890, 914, 1424, 1433, 1514, 1796, 1796, 1826], "ζ = 1/4*": [19, 31, 47, 65, 70, 77, 81, 105, 119, 135, 156, 288, 348, 522, 524, 741, 754, 756, 811, 813, 872, 875, 890, 914, 1410, 1425, 1514, 1796, 1800, 1825], "ζ = 1/2": [33, 48, 52, 59, 66, 77, 98, 98, 105, 137, 153, 287, 352, 522, 525, 741, 753, 756, 810, 814, 872, 875, 890, 913, 1387, 1426, 1515, 1796, 1803, 1825]}, "(ζ, ζ, 0)": {"ζ = 0": [0, 0, 0, 62, 80, 84, 84, 104, 122, 134, 160, 288, 345, 522, 522, 740, 755, 756, 811, 811, 872, 875, 890, 914, 1424, 1433, 1514, 1796, 1796, 1826], "ζ = 1/3*": [37, 51, 51, 67, 67, 70, 97, 102, 102, 144, 144, 287, 353, 524, 524, 741, 754, 754, 812, 812, 874, 874, 890, 913, 1382, 1468, 1468, 1802, 1802, 1825], "ζ = 1/2": [33, 48, 52, 59, 66, 77, 98, 98, 105, 137, 153, 287, 352, 522, 525, 741, 753, 756, 810, 814, 872, 875, 890, 913, 1387, 1426, 1515, 1796, 1803, 1825]}, "(0, 0, ζ)": {"ζ = 0": [0, 0, 0, 62, 84, 84, 97, 104, 104, 134, 134, 313, 345, 522, 522, 740, 755, 755, 811, 811, 872, 872, 890, 915, 1424, 1424, 1521, 1796, 1796, 1826], "ζ = 1/4*": [20, 20, 44, 64, 82, 82, 105, 105, 127, 127, 127, 297, 346, 523, 523, 740, 755, 755, 812, 812, 869, 869, 892, 912, 1417, 1417, 1518, 1797, 1797, 1826], "ζ = 1/2": [32, 32, 52, 66, 80, 80, 106, 106, 119, 119, 166, 275, 348, 524, 524, 740, 756, 756, 813, 813, 867, 867, 894, 910, 1410, 1410, 1515, 1798, 1798, 1826]}}, "density_of_states": {"bin_width_cm-1": 100, "percent_of_modes": [21, 15, 3, 3, 0, 7, 0, 10, 17, 3, 0, 0, 0, 1, 9, 1, 0, 3, 7]}, "mean_frequency_cm-1": 660, "mean_frequency_by_element_cm-1": {"Rb": 70, "Na": 173, "Rh": 149, "H": 1023}, "debye_temperature_of_the_mean_frequency_K": 1267, "widest_gap_cm-1": 467, "branch_groups": [{"branches": 11, "range_cm-1": [0, 166], "kinetic_energy_percent": {"Rb": 54, "Rh": 25, "Na": 19}}, {"branches": 1, "range_cm-1": [268, 313], "kinetic_energy_percent": {"Na": 88, "Rh": 11}}, {"branches": 1, "range_cm-1": [345, 357], "kinetic_energy_percent": {"H": 100}}, {"branches": 2, "range_cm-1": [522, 528], "kinetic_energy_percent": {"H": 99}}, {"branches": 1, "range_cm-1": [740, 741], "kinetic_energy_percent": {"H": 100}}, {"branches": 2, "range_cm-1": [753, 756], "kinetic_energy_percent": {"H": 98}}, {"branches": 2, "range_cm-1": [810, 817], "kinetic_energy_percent": {"H": 100}}, {"branches": 2, "range_cm-1": [866, 875], "kinetic_energy_percent": {"H": 100}}, {"branches": 1, "range_cm-1": [889, 894], "kinetic_energy_percent": {"H": 99}}, {"branches": 1, "range_cm-1": [908, 915], "kinetic_energy_percent": {"H": 98}}, {"branches": 3, "range_cm-1": [1382, 1521], "kinetic_energy_percent": {"H": 98}}, {"branches": 2, "range_cm-1": [1795, 1810], "kinetic_energy_percent": {"H": 100}}, {"branches": 1, "range_cm-1": [1824, 1826], "kinetic_energy_percent": {"H": 100}}], "zero_point_energy_meV_per_atom": 122.8, "vibrational_free_energy_meV_per_atom": {"50 K": 122, "100 K": 119, "200 K": 106, "298 K": 88, "600 K": 5, "1000 K": -151}, "vibrational_entropy_J_per_K_mol_atoms": {"50 K": 3.8, "100 K": 8.7, "200 K": 15.4, "298 K": 20.4, "600 K": 32.0, "1000 K": 42.6}, "isochoric_heat_capacity_J_per_K_mol_atoms": {"50 K": 5.6, "100 K": 8.4, "200 K": 11.2, "298 K": 13.8, "600 K": 19.2, "1000 K": 22.2}, "isochoric_specific_heat_at_298_K_J_per_g_K": 0.457, "mean_on_site_force_constant_N_per_m": {"Rb": 29, "Na": 53, "Rh": 431, "H": 75}, "rms_displacement_along_one_axis_at_298_K_Å": {"Rb": 0.166, "Na": 0.166, "Rh": 0.125, "H": 0.194}, "rms_displacement_along_one_axis_at_0_K_Å": {"Rb": 0.057, "Na": 0.075, "Rh": 0.044, "H": 0.147}, "rms_displacement_by_axis_at_298_K_Å": {"Rb": {"c": 0.194, "perpendicular to c": 0.151}, "Na": {"c": 0.128, "perpendicular to c": 0.181}, "Rh": {"c": 0.123, "perpendicular to c": 0.126}, "H": {"c": 0.187, "perpendicular to c": 0.197}}}, "ground_state": {"method": "r²SCAN", "program": "dft", "energy_above_hull_meV_per_atom": 0, "magnetic_order": "none"}, "notes_on_the_results": {"notes": ["The optical frequencies at Γ are without the shift of the longitudinal modes, which takes none above the highest.", "The zone's boundary is listed only where a wave doubles the cell. The softest mode there has 60% of its kinetic energy on Rb and 37% on Rh, and moves the atoms mostly perpendicular to c."]}, "run_times": {"this_property": ["r²SCAN single point, 11 runs (10 atoms, 144 k-points): 6 to 12 s each on 4 vCPUs (AMD EPYC), summing to 2.1 min.", "r²SCAN single point, 24 runs (20 atoms, 72 k-points): 6 to 17 s each on 16 vCPUs, summing to 4.5 min.", "r²SCAN DFPT permittivity and Born charges with their ground state (10 atoms, 4×4×4 k-mesh, further k-points of its own for the field's response): 10 s on 16 vCPUs (Intel Xeon).", "phonopy, phonon spectrum and thermal properties from given force constants (10 atoms): 3 s on 4 vCPUs (Intel Xeon).", "phonopy, phonon density of states from given force constants (10 atoms): 2 s on 4 vCPUs (Intel Xeon).", "phonopy, phonon dispersion from given force constants (10 atoms): 2 s on 4 vCPUs (Intel Xeon).", "Together these used 83 vCPU-minutes."]}}